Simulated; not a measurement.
{"formula": "FeC6O4Cl2·3H2O", "space_group": "C2/c", "property": "magnetic ordering temperature, exchange couplings and magnons", "method": {"name": "r²SCAN+U+rVV10 (U = 2.5 eV on Fe) fit to collinear orders' energies, with a classical Monte Carlo", "program": "The DFT code and UppASD 6.0.2", "known_error": "On oxides and fluorides with a U it was mostly too low, and came within a quarter of the measured ordering temperature for 7 of 9 in our first test but only 1 of 11 in a second, where it gave 0.1 to 2 times the measured one, and it was far too high for a ferromagnetic iodide."}, "notes": ["These values belong to the calculated collinear order, which may well not be the real one, and another order would have others.", "The couplings are from the energies of collinear orders, with the relaxed crystal held. 15 runs were made, in cells of up to 88 atoms. The k-meshes have 24 to 48 points.", "The model leaves out anisotropy, which can hold a collinear order against a small gain.", "The Curie–Weiss temperature is much rougher than an ordering temperature, and can have the wrong sign where couplings compete.", "A coupling's neighbours are the number of such pairs that an atom of its first site has, on average.", "With the same couplings, quantum spins S would have mean-field and Curie–Weiss temperatures (S + 1)/S times as large as these classical ones.", "With a U the couplings and magnons may still be too strong. Classical spins order too low, which can hide that in the temperature.", "The remaining notes are on the crystal's structure and ground state.", "In our tests on oxides, the gap in r²SCAN with a U missed measured ones by 0.5 eV on average, and was about as often too wide as too narrow.", "r²SCAN+U+rVV10 can choose the wrong magnetic order, or give one to a crystal that really has none."], "caution": "Some of these results are doubtful; see the notes after them.", "values": {"curie_temperature_K": null, "mean_field_temperature_K": 12, "curie_weiss_temperature_K": 12, "model_keeps_the_order": false, "magnon_bandwidth_meV": null, "mean_spins_with_what_they_induce_μB": {"Fe": 4.0}, "chief_couplings": [{"pair": "Fe–Fe", "distance_Å": 7.42, "neighbours": 4, "J_meV": 0.0}, {"pair": "Fe–Fe", "distance_Å": 7.56, "neighbours": 2, "J_meV": 0.0}, {"pair": "Fe–Fe", "distance_Å": 8.07, "neighbours": 2, "J_meV": 1.52}, {"pair": "Fe–Fe", "distance_Å": 8.31, "neighbours": 2, "J_meV": 0.01}]}, "structure": {"cell": {"a": 4.81, "b": 14.031, "c": 13.687, "beta": 93.44}, "sites": [["Fe", "4e", 0, 0.1142, 0.25], ["H", "8f", 0.1235, 0.1972, 0.7911], ["H", "8f", 0.1082, 0.4823, 0.8459], ["H", "8f", 0.183, 0.0608, 0.6974], ["C", "8f", 0.0337, 0.3212, 0.4826], ["C", "8f", 0.0581, 0.2459, 0.4167], ["C", "8f", 0.2046, 0.3251, 0.5683], ["O", "4e", 0, 0.8436, 0.25], ["O", "8f", 0.1064, 0.2298, 0.1565], ["O", "8f", 0.1797, 0.3831, 0.6378], ["O", "8f", 0.2138, 0.0064, 0.1818], ["Cl", "8f", 0.2271, 0.4042, 0.0395]], "relaxed_in": "r²SCAN+U+rVV10 (U = 2.5 eV on Fe)", "starting_structure": "a measured one from the Crystallography Open Database"}, "ground_state": {"method": "r²SCAN+U+rVV10", "program": "dft", "energy_above_hull_meV_per_atom": 200, "magnetic_order": "ferromagnetic", "kind_of_order_is_decided_in_this_method": false}, "notes_on_the_results": {"notes": ["They are fitted to E = −Σ J e·e over pairs of unit vectors, so a positive J favours parallel spins. There are 6 couplings, out to 8.7 Å, which take in those of longer bonds. Of the couplings, 2 are too small to tell from none, and taken as none. The fit misses the energies by 0.00 meV per spin, where those energies span 3.1 meV per spin.", "All of one atom's couplings add up to: Fe +3.05 meV.", "Cooled in UppASD, the model ends in another collinear order, 0.01 meV per spin below this order. That gain is 0.7% of the cooled state's energy. In that state the Fe–Fe pairs at 7.42 Å that are parallel in this order have a mean cosine of −1.00, and the Fe–Fe pairs at 7.56 Å that are parallel in this order have a mean cosine of −1.00.", "In a classical Monte Carlo (UppASD) the cooled state orders at 1.7 K, against 12 K in mean field. Since that state isn't the collinear order that was calculated, only the mean-field figure, which is nearly the same for both, is given as a value. Its couplings of over a twentieth of the strongest join the spins only into chains. The Monte Carlo's figure then rests on what little holds the order together, and on the shape of the sample that was simulated, so it isn't given as a value. Whether and where the real crystal orders would also depend on quantum fluctuations and on the anisotropy, which is left out.", "The remaining notes are on the crystal's structure and ground state.", "Its volume ends 6% smaller than in the measured structure from which it began. The calculation leaves out thermal and zero-point expansion.", "The magnetic order is undecided, since the lowest states are too close to rank with confidence."]}, "run_times": {"this_property": ["r²SCAN+U+rVV10 single point, 15 runs (spin-polarised): from 22 s (44 atoms, 48 k-points) to 64 s (88 atoms, 24 k-points) on 16 vCPUs (AMD EPYC), summing to 11 min.", "UppASD, classical Heisenberg Monte Carlo temperature scan with the model's ground state (2 spins and 10 couplings per cell, supercells of some thousands of spins): 23 s on 16 vCPUs (Intel Xeon).", "Together these used 3.1 vCPU-hours."]}}